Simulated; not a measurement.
{"formula": "Cs(NH3)NH2", "space_group": "Pnma", "property": "lattice thermal conductivity", "of": {"temperature_K": 600}, "method": {"name": "the phonons' Boltzmann equation with three-phonon, four-phonon and isotope scattering, and wave-like tunnelling between branches, on forces from r²SCAN", "program": "The DFT code, phono3py 4.13 and FourPhonon 1.3, with our own scripts for the force constants", "known_error": "In our tests near 300 K, some in PBEsol, crystals that were too anharmonic for this method or had imaginary modes came out at 0.3 to 4 times the measured value."}, "notes": ["The crystal is taken as perfectly ordered, and any mixing of its elements on one kind of site, as in a solid solution, would usually lower the conductivity, and greatly if their masses differ widely.", "Wavevectors q are in the reciprocal axes of the conventional cell.", "The remaining notes are on the crystal's structure and ground state.", "The gap in r²SCAN is typically 20 to 30% too narrow, by our tests."], "caution": "Some of these results are doubtful; see the notes after them.", "structure": {"cell": {"a": 7.167, "b": 5.336, "c": 9.915}, "sites": [["Cs", "4c", 0.2205, 0.25, 0.071], ["N", "4c", 0.1426, 0.25, 0.376], ["N", "4c", 0.4945, 0.25, 0.7398], ["H", "4c", 0.1252, 0.25, 0.4784], ["H", "4c", 0.1362, 0.25, 0.756], ["H", "4c", 0.2849, 0.25, 0.3667], ["H", "8d", 0.0488, 0.5933, 0.2928]], "relaxed_in": "r²SCAN", "starting_structure": "a calculated one from the Materials Project"}, "values": {"conductivity_W_per_m_K": null}, "ground_state": {"method": "r²SCAN", "program": "dft", "energy_above_hull_meV_per_atom": 0, "magnetic_order": "none"}, "notes_on_the_results": {"notes": ["The conductivity isn't settled, since in displacements as large as thermal motion's at 600 K the cubic forces are 31.9% of the harmonic ones, and we trust force constants of the lattice at rest only up to 30%. The fitted force constants give no imaginary phonon.", "Its phonons' widths are on average 86.7% of their frequencies, counting none as over 100%, where we trust this perturbation theory only up to 8%. Without four-phonon scattering, whose calculated rates are unsure once they are so high, the mean width would be 16.6%. The solution itself came to 3.85 W/(m K), as a mean over directions. That and the figures below may be far off, and count as no values. In our tests, crystals that were too anharmonic mostly came out at 0.4 to 0.9 times their measured conductivities, but CuI at 4 times. The force constants were fitted to the forces in 46 randomly displaced supercells, with Born charges found by perturbation theory with r²SCAN.", "By direction, the solution came to 5.68 W/(m K) along a, 2.94 along b and 2.94 along c.", "The heat capacity is 2.30 MJ/(m³ K). In displacements as large as classical thermal motion's, the cubic forces are 32% of the harmonic ones. The strongest bonds set that figure, which says little of a loosely held atom. Over all the modes, most of which carry little heat, the phonons' widths are on average 86.7% of their frequencies, and would be 16.6% without four-phonon scattering. Four-phonon collisions make 75% of the scattering of those that carry the heat.", "Half of the heat is carried by phonons below 23 cm⁻¹, and nine tenths below 119, in a spectrum that reaches 3508 and whose widest gap runs from 1716 to 3105. Half is carried by free paths of over 1.1 nm, in modes that hold 0.29% of the heat capacity. Half is carried by phonons that are faster than 1.3 km/s, and half by those that live longer than 0.77 ps. These medians follow whichever modes still carry the heat, so more scattering can raise them.", "By frequency, in steps of 25 cm⁻¹ from zero, the shares of the heat are 50, 31, 6, 0, 4, 1, 1, 2, 2 and 0%, with 5% above 250. By branch, counted from the lowest at each wavevector, the first 6 carry 25, 30, 20, 2, 0 and 1%, and the other 90 together 23%.", "These are the 8 modes with the largest shares of the heat on this mesh of 175 wavevectors, each with its number of equivalent wavevectors, its frequency, speed and lifetime, and their joint share: branch 2 at q = (0, 0, 1/5), ×2, 10 cm⁻¹, 1.5 km/s, 7.1 ps, 10.9%; branch 3 at q = (1/5, 0, 1/5), ×4, 30 cm⁻¹, 2.3 km/s, 0.84 ps, 6.9%; branch 2 at q = (0, 1/7, 1/5), ×4, 19 cm⁻¹, 1.6 km/s, 1.8 ps, 6.8%; branch 3 at q = (0, 0, 1/5), ×2, 20 cm⁻¹, 2.9 km/s, 0.83 ps, 4.6%; branch 1 at q = (1/5, 0, 1/5), ×4, 15 cm⁻¹, 1.2 km/s, 1.9 ps, 4.0%; branch 1 at q = (1/5, 0, 0), ×2, 12 cm⁻¹, 1.2 km/s, 2.6 ps, 3.7%; branch 2 at q = (1/5, 0, 0), ×2, 14 cm⁻¹, 1.5 km/s, 1.5 ps, 3.5%; branch 1 at q = (0, 1/7, 0), ×2, 11 cm⁻¹, 1.3 km/s, 1.9 ps, 3.0%. The modes nearest Γ also stand for the longer waves that the mesh misses, so their shares, and those of the lowest frequencies, depend on the mesh. The four-phonon rates are sampled at random, so the lifetime and share of a mode that is scattered mostly that way can be far off.", "It would be 5% higher without four-phonon scattering, the same with one isotope of each element, and the same by relaxation times. Tunnelling between modes gives 99% of it, or 3.8 W/(m K), which is left out of the shares of the heat above. In grains of 100 nm, whose walls scatter every phonon, it is 3.85 W/(m K), or 100% as much. That includes 3.8 W/(m K) of tunnelling, which was calculated again with the walls' scattering added to the modes' widths. Of the heat in those grains, tunnelling aside, half is carried below 24 cm⁻¹ and nine tenths below 123, and the lowest three branches carry 73%. With tunnelling, the conductivity within such a grain is 5.68 W/(m K) along a, 2.94 along b and 2.94 along c. Tunnelling isn't calculated again for the mean values without four-phonon scattering and with one isotope of each element, but is held at 3.8 W/(m K).", "By the fitted force constants, the lowest optical mode at Γ is 35 cm⁻¹, moving the atoms mostly along b, with 98% of its kinetic energy on Cs; and the lowest mode of the waves that double the cell, at q = (0, 0, 1/2), is 23 cm⁻¹, moving the atoms mostly along b, with 86% of its kinetic energy on Cs and 11% on N. Under 40 cm⁻¹ the fit can be off by tens of cm⁻¹, and can hide a weak instability. A mode can be low because its atoms are heavy, so these shares needn't show which atom is held most loosely.", "At 600 K its phonons are strongly damped. Heat then also shifts their frequencies, which is left out, and can change the value by a third or more. The widths and the four-phonon share may be too high, and the conductivity too low, since the crystal has stiff bonds, with phonons up to 3508 cm⁻¹, and where such bonds swing, as in a molecular ion, this method can overstate four-phonon scattering. Hydrogen's zero-point motion is large, and its effect on the force constants is left out. In our test, r²SCAN gave LiH 1.5 times its measured conductivity, and NaH 3 times a pressed pellet's.", "A separate calculation of its harmonic spectrum, by frozen waves, found no imaginary mode at its own wavevectors.", "The remaining notes are on the crystal's structure and ground state.", "Learned potentials relaxed some other structures of this formula and put them higher, and DFT didn't calculate them, so one may still be lower."]}, "run_times": {"this_property": ["Drawing of randomly displaced supercells: 2 s on 4 vCPUs (AMD EPYC).", "r²SCAN single point, 50 runs: from 4 s (160 atoms, 1 k-point) to 24 s (160 atoms, 6 k-points) on 16 vCPUs (AMD EPYC), summing to 8.4 min.", "r²SCAN DFPT permittivity and Born charges with their ground state (32 atoms, 36 k-points, further k-points of its own for the field's response): 15 s on 16 vCPUs (AMD EPYC).", "phono3py and FourPhonon, phonon Boltzmann transport with three-phonon scattering and randomly sampled four-phonon processes, after a fit of force constants to given forces (32 atoms, 175 three-phonon q-points): 5.4 min on 16 vCPUs (AMD EPYC).", "Together these used 3.8 vCPU-hours."]}}